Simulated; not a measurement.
{"formula": "SrEuTiO4", "space_group": "I4mm", "property": "magnetic ground state among collinear orders", "method": {"name": "r²SCAN", "program": "dft", "known_error": "On compounds whose moments are Eu's in our tests, it told rightly whether a magnet has a net moment or is an antiferromagnet in 40 of 65, gave a net moment to 25 of the 51 antiferromagnets, and gave moments to all 6 that have no magnetic order. Its competing phases and elements may have used any of our builds. Put on one zero, their energies agreed within 0.13 meV per atom in nine of ten, but about one magnetic run in fifty ended in another state."}, "notes": ["The moments are spins alone, and a site's is that within a sphere whose radius is about 0.4 of its atom's shortest bond.", "r²SCAN can make the volume of a compound of divalent Eu 5% too small.", "r²SCAN puts europium's filled 4f states too high, so the real gap may be much wider than r²SCAN's."], "caution": "Some of these results are doubtful; see the notes after them.", "values": {"magnetic_order": "antiferromagnetic", "kind_of_order_is_decided_in_this_method": true, "net_moment_μB_per_formula_unit": 0.0, "site_moments_μB": {"Eu": [6.57, -6.57]}, "list_of_orders": [{"order": "the ground state's order (spins opposed in all of the Eu–Eu pairs at 3.89 Å, none at 5.50 Å and half at 6.80 Å)", "energy_meV_per_magnetic_atom": -4.3}, {"order": "parallel spins", "energy_meV_per_magnetic_atom": 0}, {"order": "spins opposed in none of the Eu–Eu pairs at 3.89 Å, none at 5.50 Å and all at 6.80 Å", "energy_meV_per_magnetic_atom": 0.9}, {"order": "spins opposed in half of the Eu–Eu pairs at 3.89 Å, all at 5.50 Å and half at 6.80 Å", "energy_meV_per_magnetic_atom": 2.1}]}, "structure": {"cell": {"a": 3.887, "c": 12.443}, "sites": [["Sr", "2a", 0, 0, 0], ["Eu", "2a", 0, 0, 0.2885], ["Ti", "2a", 0, 0, 0.6454], ["O", "2a", 0, 0, 0.4841], ["O", "2a", 0, 0, 0.8057], ["O", "4b", 0, 0.5, 0.1475]], "relaxed_in": "r²SCAN", "starting_structure": "a calculated one, made by putting other elements into a structure from the Materials Project or the Crystallography Open Database and relaxing it with the learned potential PET-OMat"}, "ground_state": {"method": "r²SCAN", "program": "dft", "energy_above_hull_meV_per_atom": 0}, "notes_on_the_results": {"notes": ["By their coarse meshes of k-points, the list's energies can be several meV off.", "Spins are opposed in all of the Eu–Eu pairs at 3.89 Å and in none at 5.50 Å. The spins form alternating (110) layers, 2.7 Å apart. The pairs that O bridges at over 140° are Eu–O–Eu at 5.50 Å (171°), all parallel.", "This is the lowest state found from 13 collinear starts. The list's distances and energies, per Eu, are from rougher runs with fewer k-points, on the structure relaxed from parallel spins. With the full k-points, and relaxed only where that promised a gain, this state lies 2.9 meV per Eu below parallel spins. Relaxing this order promised next to no gain, so its structure is the one to which the parallel start relaxed."]}}